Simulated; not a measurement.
{"material": "Hg", "space_group": "R-3m (166)", "method": "Plane-wave PAW DFT in our DFT code, on a perfect, fully ordered crystal, which may really be disordered, or stable only at another pressure or temperature. The main method, r²SCAN, relaxed it at 0 K within its space group, and searched its primitive cell for a lower electronic or magnetic state. Its Fermi surface is in r²SCAN, PBEsol, LAK (the meta-GGA of Lebeda, Aschebrock and Kümmel), HSE06 and r²SCAN with spin–orbit coupling, all from that structure and any moments, with no further search. Spin–orbit coupling is left out unless it's named. The interpolated bands were cut into sheets at a row of energies, for a thermal mean at 295 K, and Chambers's formula was summed over the electrons' semiclassical orbits on them, without magnetic breakdown. Except in any section on phonons, the scattering isn't calculated. Every state is assumed to have either the same mean free path λ or the same relaxation time, whose size then cancels from the weak-field Hall coefficient.", "definitions": "The Hall tensor R is that of E = (R B) × J, and is negative for electrons. Its mean is a third of its trace. The Hall density is 1/|eR|, from that mean, and counts the carriers only for a single round pocket. ρλ is the resistivity times an equal path, and its mean is that of the mean conductivity. The Hall mobility is the size of the mean R over the mean resistivity, so in an anisotropic metal it mixes directions. It's left out where the anisotropy is extreme, or puts it above the mobility for every choice of axes. The ballistic conductance is per area of the named plane. x lies along a, y in the plane of a and b, and z at right angles to both.", "tests": "Our tests, as shares of a Hall tensor's largest component (or of 0.5e-10 m³/C, if that is more), for assumed scattering: in the main method, finer meshes and sheets moved about 4,000 metals' tensors at 0 K by a median 0.3%, about one in 100 by over 10%, and the worst by 56%. Our own sum over the triangles stands in for the orbits where the usual sheets failed, where ρλ differs over tenfold between directions, or where the tensors at 0 and 295 K lie very far apart. In PBEsol, VASP with BoltzTraP2 repeated 131 cells of up to 8 atoms within a median 2.5% for equal paths and 5% for equal times, though a tenth were over about 20% off, and the worst 73%. The finer settings moved the mean transverse magnetoresistance at 100 T nm by a median 0.3% of itself and up to 20%, where it's over 0.001%. HSE06's k-mesh is twice as coarse as the others', and neither it nor the phonons' meshes were tested.", "lab_check": "Our Hall coefficients missed their lab check, which was fixed beforehand for equal paths. In 16 nonmagnetic elements at room temperature, the main method's differed from the measured ones by a median 59%, and had the wrong sign in 5 of the 14 that aren't near zero. For equal times they differed by 41%, with one of those signs wrong and another value near zero, and with the phonons' own scattering by 24% (in 15), with none wrong. Most of the measurements were taken at second hand, and one doubtful one was left out.", "series": ["Elemental metals: Hall coefficients"], "doubts": ["Some of these results are doubtful; see the notes after them."], "with_the_phonons'_scattering": {"method": "The linearised Boltzmann equation was solved at 295 K, at each functional's own 0 K lattice and without spin–orbit coupling, with harmonic phonons and their couplings from density-functional perturbation theory. It leaves out thermal expansion, anharmonicity, defects and all other scattering. The mean free path is ρλ over the resistivity, averaged over three axes.", "no_result": {"r²SCAN": "Its harmonic phonons have imaginary modes, of up to 0.85i meV, beside which the scattering has no converged value.", "PBEsol": "Its harmonic phonons have imaginary modes, of up to 0.57i meV, beside which the scattering has no converged value.", "RPBE": "Phonons.electrical_resistivity: the structure must be a crystal, a sheet or a wire."}}, "Hall_coefficient_at_295_K_for_assumed_scattering_1e-10_m3_C": {"r²SCAN": {"equal_mean_free_paths": {"field along a": -0.924, "field along c": -0.733, "mean": -0.86}, "equal_relaxation_times": {"field along a": -0.758, "field along c": -0.609, "mean": -0.709}}, "PBEsol": {"equal_mean_free_paths": {"field along a": -0.949, "field along c": -0.753, "mean": -0.884}, "equal_relaxation_times": {"field along a": -0.793, "field along c": -0.631, "mean": -0.739}}, "LAK": {"equal_mean_free_paths": {"field along a": -0.832, "field along c": -0.691, "mean": -0.785}, "equal_relaxation_times": {"field along a": -0.849, "field along c": -0.933, "mean": -0.877}}, "HSE06": {"equal_mean_free_paths": {"field along a": -0.955, "field along c": -0.777, "mean": -0.896}, "equal_relaxation_times": {"field along a": -0.73, "field along c": -0.528, "mean": -0.663}}, "r²SCAN with spin–orbit coupling": {"equal_mean_free_paths": {"field along a": -0.941, "field along c": -0.724, "mean": -0.869}, "equal_relaxation_times": {"field along a": -0.797, "field along c": -0.632, "mean": -0.742}}}, "its_mean_for_equal_paths": {"sign": "All 5 methods with a value have it negative, though they share that assumption.", "range_across_methods_1e-10_m3_C": 0.111, "as_percent_of_their_mean_size": 13.0}, "from_that_mean": {"r²SCAN": {"sign": "as of electrons", "Hall_density_1e22_per_cm3": 7.25, "Hall_density_per_atom": 1.95, "Hall_mobility_for_each_nm_of_path_cm2_V_s": 0.681}, "PBEsol": {"sign": "as of electrons", "Hall_density_1e22_per_cm3": 7.06, "Hall_density_per_atom": 1.89, "Hall_mobility_for_each_nm_of_path_cm2_V_s": 0.73}, "LAK": {"sign": "as of electrons", "Hall_density_1e22_per_cm3": 7.95, "Hall_density_per_atom": 2.13, "Hall_mobility_for_each_nm_of_path_cm2_V_s": 0.563}, "HSE06": {"sign": "as of electrons", "Hall_density_1e22_per_cm3": 6.97, "Hall_density_per_atom": 1.87, "Hall_mobility_for_each_nm_of_path_cm2_V_s": 0.762}, "r²SCAN with spin–orbit coupling": {"sign": "as of electrons", "Hall_density_1e22_per_cm3": 7.18, "Hall_density_per_atom": 1.93, "Hall_mobility_for_each_nm_of_path_cm2_V_s": 0.697}}, "by_band_in_r²SCAN_for_equal_paths": {"about": "The bands near the Fermi level, upwards in energy, but for those with next to no part. Two that a screw axis sticks together on a face of the zone count as one.", "bands": [{"percent_of_the_conductivity": 47.0, "part_of_the_mean_Hall_coefficient_1e-10_m3_C": 1.85}, {"percent_of_the_conductivity": 53.0, "part_of_the_mean_Hall_coefficient_1e-10_m3_C": -2.71}]}, "magnetoresistance": {"about": "The rise of the resistivity in a field, in % and to no finer than 0.001, for equal paths. It depends only on the field times the path. A mean is over fields and currents along x, y and z. These values have no lab check.", "transverse_mean": {"r²SCAN": {"100 T nm": 0.42, "1000 T nm": 21.0}, "PBEsol": {"100 T nm": 0.4, "1000 T nm": 20.0}, "LAK": {"100 T nm": 0.48, "1000 T nm": 23.0}, "HSE06": {"100 T nm": 0.39, "1000 T nm": 19.0}, "r²SCAN with spin–orbit coupling": {"100 T nm": 0.42, "1000 T nm": 21.0}}, "longitudinal_mean": {"r²SCAN": {"100 T nm": 0.33, "1000 T nm": 16.0}, "PBEsol": {"100 T nm": 0.3, "1000 T nm": 16.0}, "LAK": {"100 T nm": 0.39, "1000 T nm": 17.0}, "HSE06": {"100 T nm": 0.29, "1000 T nm": 15.0}, "r²SCAN with spin–orbit coupling": {"100 T nm": 0.33, "1000 T nm": 16.0}}, "in_r²SCAN_at_100_T_nm": {"field along x": {"current along x": 0.31, "current along y": 0.47, "current along z": 0.31}, "field along y": {"current along x": 0.47, "current along y": 0.31, "current along z": 0.31}, "field along z": {"current along x": 0.48, "current along y": 0.48, "current along z": 0.35}}}, "Fermi_surface": {"r²SCAN": {"rho_lambda_1e-16_ohm_m2": {"along a": 14.2, "along c": 10.4, "mean": 12.6}, "mean_speed_1e5_m_s": 14.4, "ballistic_conductance_1e15_S_m2": {"(0001)": 0.687, "(10-10)": 0.557, "(11-20)": 0.542, "(10-11)": 0.584}}, "PBEsol": {"rho_lambda_1e-16_ohm_m2": {"along a": 13.5, "along c": 10.0, "mean": 12.1}, "mean_speed_1e5_m_s": 14.2, "ballistic_conductance_1e15_S_m2": {"(0001)": 0.715, "(10-10)": 0.584, "(11-20)": 0.568, "(10-11)": 0.61}}, "LAK": {"rho_lambda_1e-16_ohm_m2": {"along a": 15.7, "along c": 11.3, "mean": 13.9}, "mean_speed_1e5_m_s": 13.7, "ballistic_conductance_1e15_S_m2": {"(0001)": 0.625, "(10-10)": 0.501, "(11-20)": 0.489, "(10-11)": 0.531}}, "HSE06": {"rho_lambda_1e-16_ohm_m2": {"along a": 13.1, "along c": 9.78, "mean": 11.8}, "mean_speed_1e5_m_s": 16.0, "ballistic_conductance_1e15_S_m2": {"(0001)": 0.732, "(10-10)": 0.602, "(11-20)": 0.586, "(10-11)": 0.629}}, "r²SCAN with spin–orbit coupling": {"rho_lambda_1e-16_ohm_m2": {"along a": 14.0, "along c": 10.2, "mean": 12.5}, "mean_speed_1e5_m_s": 14.3, "ballistic_conductance_1e15_S_m2": {"(0001)": 0.697, "(10-10)": 0.565, "(11-20)": 0.55, "(10-11)": 0.591}}}, "at_0_K": {"Hall_coefficient_1e-10_m3_C": {"r²SCAN": {"equal_mean_free_paths": {"field along a": -0.924, "field along c": -0.733, "mean": -0.861}, "equal_relaxation_times": {"field along a": -0.757, "field along c": -0.607, "mean": -0.707}}}, "largest_change_of_a_component_with_finer_meshes_and_sheets_in_r²SCAN": {"equal_mean_free_paths": {"1e-10_m3_C": 0.001, "percent_of_the_largest_component": 0.1}, "equal_relaxation_times": {"1e-10_m3_C": 0.001, "percent_of_the_largest_component": 0.1}}}, "copper_calculated_likewise": {"Hall_coefficient_at_295_K_1e-10_m3_C": {"with_the_phonons'_scattering": {"r²SCAN": -0.399, "PBEsol": -0.389, "RPBE": -0.477}, "equal_mean_free_paths": {"r²SCAN": -0.357, "PBEsol": -0.358, "LAK": -0.35, "HSE06": -0.375}, "equal_relaxation_times": {"r²SCAN": -0.452, "PBEsol": -0.453, "LAK": -0.444, "HSE06": -0.472}}, "transverse_magnetoresistance_at_100_T_nm_percent": {"r²SCAN": 0.027, "PBEsol": 0.027, "LAK": 0.027, "HSE06": 0.028}}, "structure_in_r²SCAN": {"conventional_cell": {"lengths_A": [3.909, 3.909, 6.08], "angles_deg": [90.0, 90.0, 120.0]}, "primitive_vectors_A": [[1.9545, 1.1284, 2.0267], [-1.9545, 1.1284, 2.0267], [0.0, -2.2569, 2.0267]], "fractional_sites": [["Hg", 0.0, 0.0, 0.0]]}, "notes_on_the_results": {"doubts": ["Its lattice has imaginary harmonic phonons at 295 K in r²SCAN and PBEsol, of up to 0.85i meV. Whether the real crystal keeps this structure wasn't calculated. In r²SCAN and PBEsol the program warned that its phonons hadn't converged with their meshes.", "In r²SCAN its bands' parts of the mean Hall coefficient for equal paths nearly cancel, so unequal scattering could change even its sign."]}, "run_times": ["r²SCAN relaxation of the crystal, with a search for lower electronic states, in our DFT code (1 atoms): 44 s on 32 vCPUs (AMD EPYC 9755).", "r²SCAN Fermi sheets at 295 K, with their orbits in a magnetic field, in our DFT code (1 atoms): 46 s on 16 vCPUs (Intel Xeon).", "r²SCAN Fermi sheets at 0 K, with their orbits in a magnetic field, in our DFT code, 2 runs (1 atoms): 11 to 13 s each on 16 vCPUs (AMD EPYC).", "PBEsol Fermi sheets at 295 K, with their orbits in a magnetic field, in our DFT code (1 atoms): 33 s on 16 vCPUs (AMD EPYC 9755).", "LAK Fermi sheets at 295 K, with their orbits in a magnetic field, in our DFT code (1 atoms): 25 s on 16 vCPUs (AMD EPYC).", "HSE06 Fermi sheets at 295 K, with their orbits in a magnetic field, in our DFT code (1 atoms): 24 s on 16 vCPUs (Intel Xeon).", "r²SCAN with spin–orbit coupling Fermi sheets at 295 K, with their orbits in a magnetic field, in our DFT code (1 atoms): 52 s on 16 vCPUs (Intel Xeon).", "r²SCAN phonons and their Hall coefficient, in our DFT code (1 atoms): 187 s on 32 vCPUs (Intel Xeon).", "PBEsol relaxation of the crystal, with a search for lower electronic states, in our DFT code (1 atoms): 29 s on 32 vCPUs (Intel Xeon).", "PBEsol phonons and their Hall coefficient, in our DFT code (1 atoms): 210 s on 32 vCPUs (Intel Xeon).", "RPBE relaxation of the crystal, with a search for lower electronic states, in our DFT code (1 atoms): 162 s on 32 vCPUs (AMD EPYC).", "RPBE phonons and their Hall coefficient, in our DFT code: 3 s on 32 vCPUs (Intel Xeon)."]}